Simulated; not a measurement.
{"formula": "Nd3WO6(BO3)", "space_group": "P6_3", "property": "band gap", "method": {"name": "HSE06, without phonons or spin–orbit coupling, but for the values that name the coupling", "program": "our DFT code"}, "notes": ["HSE06's band edges were sought on its k-mesh, at points where the ground state's bands lie at or near their edges, and where its own levels pointed to a narrower gap. So a place that symmetry doesn't fix is usually taken from those bands, and is only rough.", "Real 4f levels can lie within the gap, and absorb light below it.", "Coordinates of k are in the reciprocal axes of the conventional cell.", "The remaining notes are on the crystal's structure and ground state.", "Nd is calculated as trivalent, with its 4f electrons held in the core, so their moment and levels are left out. Its PAW file is pslibrary's, regenerated with an added f projector that was set by agreement with VASP.", "The ground state's values with spin–orbit coupling are our DFT code's without it, plus the changes that VASP finds in r²SCAN, since our DFT code can't add it with our PAW files that hold 4f electrons in the core."], "structure": {"cell": {"a": 8.709, "c": 5.532}, "sites": [["Nd", "6c", 0.0841, 0.3589, 0], ["W", "2b", "1/3", "2/3", 0.4588], ["B", "2a", 0, 0, 0.3425], ["O", "6c", 0.046, 0.1755, 0.3505], ["O", "6c", 0.1389, 0.621, 0.2329], ["O", "6c", 0.2003, 0.7288, 0.6615]], "relaxed_in": "r²SCAN", "starting_structure": "a calculated one from the Materials Project"}, "values": {"band_gap_eV": 4.89, "gap_type": "indirect", "valence_top_at": "M", "conduction_bottom_at": "Γ", "least_direct_gap_eV": 4.92, "least_direct_gap_at": "near k = (0, 0, 0.04)", "band_gap_with_spin_orbit_eV": 4.83, "least_direct_gap_with_spin_orbit_eV": 4.85}, "ground_state": {"method": "r²SCAN", "program": "our DFT code", "energy_above_hull_meV_per_atom": 0, "band_gap_eV": 3.81, "band_gap_with_spin_orbit_eV": 3.75, "magnetic_order_without_4f_moments": "none"}, "notes_on_the_results": {"notes": ["The gap with spin–orbit coupling is HSE06's, less the 0.06 eV that the coupling takes from the gap in VASP's r²SCAN on this structure. That is only an estimate. The least direct gap with it is estimated in the same way. The coupling can't be added in our DFT code, since our PAW files with 4f electrons in the core are only scalar-relativistic."], "on_the_method": {"known_error": "In our tests on 35 oxides of early transition metals to which it gave over 4 eV, HSE06's gap was always wider than the measured one, mostly an edge of absorption, by 1.0 eV on average."}}, "run_times": {"this_property": ["Our DFT code, HSE06 single point with band energies (28 atoms, 36 k-points, bands at 4 k-points): 4.5 min on 16 vCPUs (AMD EPYC)."]}}